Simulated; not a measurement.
{"formula": "ScRh6Ir", "space_group": "Fm-3m", "property": "electric field gradients and quadrupole couplings", "method": {"name": "r²SCAN", "program": "dft", "known_error": "In our tests on 74 crystals, 83 quadrupole couplings of various elements lay typically 10% from the measured ones, and within 25% four times in five, though small ones can be far off."}, "notes": ["The gradients are for atoms at rest. Vzz is the tensor's principal value of largest size.", "Spin–orbit coupling is left out, which can move the gradients at and beside Ir. In our tests it moved some heavy elements' by next to nothing, and Bi's in Bi₂Se₃ by over half."], "caution": "Some of these results are doubtful; see the notes after them.", "structure": {"cell": {"a": 7.684}, "sites": [["Sc", "4a", 0, 0, 0], ["Rh", "24d", 0, 0.25, 0.25], ["Ir", "4b", 0.5, 0.5, 0.5]], "relaxed_in": "r²SCAN", "starting_structure": "a calculated one from the Open Quantum Materials Database"}, "values": {"sites": {"Sc": {"Vzz_1e21_V_per_m2": 0.0}, "Rh": {"Vzz_1e21_V_per_m2": -1.84, "asymmetry": 0.74, "Vzz_axis": "along ⟨100⟩"}, "Ir": {"Vzz_1e21_V_per_m2": 0.0}}}, "ground_state": {"method": "r²SCAN", "program": "dft", "energy_above_hull_meV_per_atom": 0, "magnetic_order": "none"}, "notes_on_the_results": {"notes": ["At Rh, a coarser mesh of k-points changes the gradient by 5%.", "By Löwdin's projections, Rh's d orbitals hold 8.23 electrons, and dxy + dx²−y² − (dxz + dyz)/2 − dz² is +0.07, with z along the axis of Vzz. These counts move charge from anions to cations, so they compare only between sites with like neighbours, and to about 0.03 electron. A positive imbalance makes Vzz more positive, but uneven p orbitals, which aren't counted, often outweigh it."]}, "run_times": {"this_property": ["r²SCAN single point with electric field gradients, 2 runs (8 atoms): 12 s (12×12×12 k-mesh) and 24 s (15×15×15 k-mesh) on 4 vCPUs (AMD EPYC).", "r²SCAN single point (8 atoms, 9×9×9 k-mesh): 12 s on 4 vCPUs (AMD EPYC).", "Together these used 3.2 vCPU-minutes."]}}